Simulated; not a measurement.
{"film": "amorphous InGaZnO₄", "defect": "one added O", "series": "Added O atoms in amorphous InGaZnO₄, from site to site", "method": "Plane-wave PAW DFT in our DFT code, at the one k-point (¼, ¼, ¼) and at the film's own fixed lattice. r²SCAN found the structures, with the middle of a smooth cutoff at 330 eV in the searches and then at 540 eV. HSE06, DD-PBE0 and HISS are single points at those structures, at 510 eV. DD-PBE0 has 1/ε∞ = 0.276 of exact exchange, by the film's calculated ε∞, and HISS is a double range-separated hybrid. An even number of electrons was relaxed without spin, and then tested for a lower magnetic state in r²SCAN, but in the hybrids only at a peroxide's saddles with a narrow gap. \"HSE06, relaxed\" is no single point, but has each structure converged again in HSE06. At each charge DFT relaxed starting structures about the site. Where a first round of those gave a form of the wanted sort, with an even number of electrons, a learned potential proposed more. The lowest form of that sort was taken, which needn't be the lowest in the cell. Where hops were searched, it then settled, step by step, into any lower minimum that it reaches with its charge kept, either over less than 0.2 eV or, if that minimum is no hop away, by a way no higher than its lowest hop. The film wasn't annealed about it. At −2 the added O is an oxide ion like the rest, and is taken to be the one that is left over when all O are matched to the perfect film's sites by the least movement. At 0 two O are bonded, as a peroxide. The first starts lay within about 3.5 Å of the chosen O, and were followed wherever they relaxed to. The charge −1, which has one hole within 4.2 Å of the added O, was searched from their forms. A single hole counts as trapped if two atoms have at least 0.45 of its spin in r²SCAN, by Hirshfeld's moments. r²SCAN tends to spread a hole, and to distort the film too little about it. It may find none where a hybrid would, and the hybrids' single points may bind one too weakly. That, or a missed form, would make the correlation energy U too low. So a hole was also relaxed in HSE06 directly, with the metals pushed back from one O near the defect, and the spin set there. It began from r²SCAN's lowest minimum, or from the form with no hole, and r²SCAN's starts may include its result. In \"HSE06, relaxed\", levels and comparisons between sites take the lower of the two forms, unless that hole went over 4.2 Å away. Where it's over 0.1 eV the lower, those comparisons leave out the other methods' values that involve this charge, as a film's means always do. They leave out those values in every method where HSE06's hole didn't stay at the defect, and r²SCAN's lies over 0.2 eV above one that spread or went elsewhere. A formation energy has the Fermi level at the same method's conduction edge, counts O from ½O₂ at rest, and has Kumagai and Oba's correction for a charge's images. A level (q/q′) is the Fermi level at which those charges' lowest forms tie. Unless they say otherwise, levels are counted from the same method's conduction edge in the perfect cell, with its atoms at rest, so a positive one is in the band. The valence edge is that cell's highest filled level, and a level under it means that the holes would rather be in the band. Two charges' forms may lie at different places, and what is calculated from both then includes the energy of that move. The edges are from a 2×2×2 mesh through Γ. Electrons that spread over more than a quarter of the atoms are the band's, and give no value. Atoms' charges and spins, lengths and harmonic wavenumbers are r²SCAN's, the last with all but the defect's own atoms held. A free energy adds the ideal gases, those atoms' modes and an O₂'s spin states, less the chosen O's three modes for each O of the film that those atoms include or replace, and no other change in the film's vibrations or edges. To see whether the glass itself had relaxed, each of r²SCAN's forms was undone and relaxed, which can miss a gain. A form one hop away wasn't, and may include one. It's the end of a hop that was recorded, and others may end lower. In, Ga and Zn count as bonded to O, F or N within 2.65, 2.35 and 2.5 Å, and to Cl within 0.35 more. Two anions are bonded within 2.1 Å, or 2.3 with Cl. A metal's count of O leaves out an added O₂. Its bond to O is broken or made if it passes that length by 0.15 Å on both sides. Coordinates are in Å from the middle of the defect's anions, or from the O that has most of a lone hole, as are a form's distances to the chosen site and to other forms. The film's change leaves out any atom that is added or taken out, with its bonds.", "film's_making": "The film is modelled by 8 cubic, periodic and stoichiometric cells of 168 atoms, with no surface and no hydrogen of their own. A learned potential cooled each from a melt, at 10 K/ps from 1,900 to 700 K, at no pressure. r²SCAN relaxed the cells to zero pressure, though a cube keeps a shear stress of about 1 GPa, and aged them: it put a vacancy (neutral, and +2) or a proton at each O, or a hydride beside each metal atom, relaxed, undid that and relaxed again, and kept any form that was over 0.04 eV lower with no O–O or metal–metal bond. A wider search can still find lower ones. A sputtered or ALD film isn't made so, and its structure may differ.", "known_errors": "At 30 sites of ten such defects in three compositions, r²SCAN's search was repeated with up to twice the starts and other random shakes. Of their 55 forms, 51 kept their energy within 0.05 eV. The other four differed by 0.3 to 0.5 eV (20 to 35% of r²SCAN's mean gap), two each way, so a search can miss a lower form. In cells four times as large, relaxed again in r²SCAN at the lower cutoff and with no new search, 55 formation energies moved by 0.13 eV, and 39 levels by 0.12 (root mean squares; both about 9% of that gap). Those of charged added O, of two holes and of two trapped electrons moved by up to 0.5. At the same structures, 16 r²SCAN levels differed in VASP by 0.04 eV, and 47 formation energies by 0.08 (root mean squares; 3 and 6% of that gap). From each method's conduction edge, 27 two-electron levels of added O, and of N, F or Cl in an O's place, lay on average 0.60 eV higher in r²SCAN than in the RPA with G₀W₀'s edge, and 0.42 higher in HSE06 (20 and 14% of G₀W₀'s gap). DD-PBE0's and HISS's differed from the RPA's by 2 and 4% of it (root mean squares).", "lab_check": "No energy or level of this defect in an amorphous film was compared with a measurement, so those and their trends with composition are unchecked. We found no sound measured energy of a peroxide of In, Ga or Zn. In crystals, the enthalpies of making Li₂O₂, SrO₂ and BaO₂ from their metals' oxides and O₂ were compared with measured ones, at 298 K and with r²SCAN's harmonic modes. HSE06's were too high by 0.29 eV for each added O (a root mean square; 49% of their size), which misses our bar of 0.2 eV, DD-PBE0's by 49%, HISS's by 41% and r²SCAN's by 27%. HSE06's changes between metals were off by 17% of the measured changes, within our bar of 50%. HSE06's gap of amorphous InGaZnO₄ is 21% under measured ones, and DD-PBE0's and HISS's are 8 to 9% over.", "cell": {"atoms": "In24 Ga24 Zn24 O96", "side_Å": 12.75, "film's_density_g/cm³": 5.84}, "site": "cell 6, site 119, an O that was chosen at random, apart from its cell's others", "cell's_gap_eV": {"r²SCAN": 1.39, "DD-PBE0": 3.43, "HISS": 3.43, "HSE06, relaxed": 2.52}, "calculated_static_permittivity_in_the_correction": 13.1, "charges": [{"charge": "0", "starting_structures": "51", "it_is": "a peroxide ion", "bonds": ["O–O at 1.451 Å"], "its_anions": [{"atom": "O", "its_metals_(and_how_many_O_each_has)": "Ga at 1.85 Å (5 O), In at 2.28 Å (6 O), In at 2.29 Å (6 O)", "Bader_charge_e": -0.75}, {"atom": "O", "its_metals_(and_how_many_O_each_has)": "Zn at 1.96 Å (5 O), In at 2.22 Å (6 O)", "Bader_charge_e": -0.66}], "from_the_chosen_site_Å": 3.04, "film's_change": {"furthest_move": "O by 0.56 Å", "move_over_0.5_Å": "1 O", "bonds_broken": "1 In–O and 1 Zn–O"}, "its_own_atoms'_wavenumbers_cm⁻¹": [946, 649, 460, 381, 370, 218], "to_add_for_a_free_energy_eV": {"against": "0.2 bar of O₂"}}, {"charge": "−1", "starting_structures": "15, of which 8 trapped their charge on other atoms", "its_anions": [{"atom": "O", "its_metals_(and_how_many_O_each_has)": "Ga at 1.93 Å (5 O), Zn at 1.99 Å (5 O), Ga at 2.02 Å (5 O)", "Bader_charge_e": -1.0, "spin": 0.54}], "atoms_with_at_least_0.1_of_the_hole's_spin": [{"atom": "O", "its_metals_(and_how_many_O_each_has)": "Ga at 1.93 Å (5 O), Zn at 1.99 Å (5 O), Ga at 2.02 Å (5 O)", "Bader_charge_e": -1.0, "spin": 0.54, "is_the_defect's_own_atom": true}, {"atom": "O", "its_metals_(and_how_many_O_each_has)": "Ga at 1.88 Å (4 O), Ga at 1.89 Å (5 O), Zn at 2.00 Å (5 O), Zn at 2.02 Å (4 O)", "Bader_charge_e": -1.24, "spin": 0.15, "from_the_first_Å": 2.36, "is_the_defect's_own_atom": false}], "from_the_chosen_site_Å": 5.24, "film's_change": {"furthest_move": "Ga by 0.69 Å", "move_over_0.5_Å": "1 Ga and 1 O", "bonds_broken": "1 Ga–O and 1 Zn–O", "bonds_made": "1 In–O"}, "of_which_the_images'_correction_in_r²SCAN_eV": 0.09, "the_hole_as_it_relaxed_in_HSE06_directly,_with_that_method's_lengths_and_spins": {"its_anions": [{"atom": "O", "spin": 0.74}], "atoms_with_at_least_0.1_of_the_hole's_spin": [{"atom": "O", "spin": 0.74, "is_the_defect's_own_atom": true}], "from_the_chosen_site_Å": 5.49, "from_the_other_charges'_forms_Å": {"0": 5.9, "−2": 0.2}, "film's_change": {"furthest_move": "Zn by 1.59 Å", "move_over_0.5_Å": "3 Zn, 5 O and 1 Ga", "bonds_broken": "1 In–O, 1 Ga–O and 6 Zn–O", "bonds_made": "1 In–O and 3 Zn–O"}}}, {"charge": "−2", "starting_structures": "39", "it_is": "an oxide ion", "its_anions": [{"atom": "O", "its_metals_(and_how_many_O_each_has)": "Ga at 1.85 Å (5 O), Ga at 1.90 Å (5 O), Zn at 2.02 Å (5 O), Zn at 2.37 Å (5 O)", "Bader_charge_e": -1.34}], "from_the_chosen_site_Å": 5.46, "film's_change": {"furthest_move": "Zn by 1.60 Å", "move_over_0.5_Å": "5 Zn, 5 O and 1 Ga", "bonds_broken": "1 Ga–O and 6 Zn–O", "bonds_made": "1 In–O and 3 Zn–O"}, "its_own_atoms'_wavenumbers_cm⁻¹": [682, 429, 332], "of_which_the_images'_correction_in_r²SCAN_eV": 0.42, "to_add_for_a_free_energy_eV": {"against": "0.2 bar of O₂"}}], "between_the_charges'_forms_in_r²SCAN_Å": {"0 and −1": 6.0, "0 and −2": 5.9, "−1 and −2": 0.3}, "levels_from_the_conduction_edge_eV": {"(0/−2)": {"HSE06, relaxed": -1.29}, "(0/−1)": {"HSE06, relaxed": -1.02}, "(−1/−2)": {"HSE06, relaxed": -1.56}}, "those_levels_over_the_valence_edge_eV": {"(0/−2)": {"HSE06, relaxed": 1.23}, "(0/−1)": {"HSE06, relaxed": 1.51}, "(−1/−2)": {"HSE06, relaxed": 0.96}}, "correlation_energy_U,_the_second_electron's_level_less_the_first's_eV": {"HSE06, relaxed": -0.55}, "stablest_of_these_charges_at_the_conduction_edge,_before_any_hop": {"r²SCAN": "−2", "HSE06": "−2", "DD-PBE0": "−2", "HISS": "−2", "HSE06, relaxed": "−2"}, "those_methods_agree_on_it": true, "notes": ["At charge −2, this is the form into which it settled while its hops were searched, 0.56 eV under the first search's lowest in r²SCAN.", "At charge −2, the film doesn't go back once the defect is undone, but in r²SCAN stays 0.10 eV over where it began.", "At charge −1, r²SCAN's search also reached a form that is 0.67 eV lower, but isn't counted, as it traps its charge on other atoms."], "note_on_the_runs": "A run of rough relaxations has up to four, with the time of all and the steps of the longest.", "run_times": ["rough r²SCAN relaxations of a search, in our DFT code, 49 runs (168 to 169 atoms): 53 to 1,796 s each on 4 vCPUs (AMD EPYC, AMD EPYC 9755, Intel Xeon).", "relaxations with a learned potential, and not DFT, 2 runs (169 atoms): 8 to 9 s each on one shared H100.", "r²SCAN relaxation and single point, in our DFT code, 5 runs (168 to 169 atoms): 164 to 455 s each on 8 vCPUs (AMD EPYC, Intel Xeon).", "single points in HSE06, DD-PBE0, HISS, with the search for lower states, in our DFT code, 4 runs (169 atoms): 44 to 130 s each on one H100.", "HSE06 relaxation and single point, in our DFT code, 6 runs (169 atoms): 27 to 56 s each on one H100.", "r²SCAN force constants by finite differences, in our DFT code, 4 runs (168 to 169 atoms): 231 to 759 s each on 8 vCPUs (AMD EPYC, AMD EPYC 9755, Intel Xeon).", "the molecule O₂ in each method, in our DFT code (2 atoms): 231 s on 8 vCPUs (AMD EPYC).", "r²SCAN relaxation and single point, in our DFT code (168 atoms): 17 s on one H100.", "single points in HSE06, DD-PBE0, HISS, with the search for lower states, in our DFT code (168 atoms): 39 s on one H200.", "HSE06 relaxation and single point, in our DFT code (168 atoms): 20 s on one H200.", "single points in r²SCAN, HSE06, DD-PBE0, HISS, with the search for lower states, in our DFT code (168 atoms): 146 s on one H100.", "single points in HSE06, with the search for lower states, in our DFT code (168 atoms): 40 s on one H100."]}